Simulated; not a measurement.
{"formula": "Ba5Se4S", "space_group": "Immm", "property": "point defect", "of": {"defect": "Br on Se's site", "site": ["Se", "4j", 0.5, 0, 0.3016]}, "method": {"name": "HSE06 supercell at one k-point, with the atoms held where r²SCAN+rVV10 left them after a search in PBEsol, and corrected for its size", "program": "VASP 6.6.1, with our DFT code for the band gap and the permittivities, and pydefect 0.10.1 for the correction"}, "notes": ["Charges from +1 to −1 were calculated, in a supercell of 50 atoms whose images lie 11.4 Å apart. There, at one mean-value k-point, away from Γ, VASP relaxed eleven defect structures with PBEsol, and then, with r²SCAN+rVV10, the best at each charge that the defect held. A relaxation stops, often at its first step in the second functional, once it is predicted to gain under 4 meV more in the first or 8 meV in the second, and that gain is counted. One that runs out of steps may have up to 50 meV left. The size correction (after Kumagai and Oba) uses a static permittivity of 12.1 to 12.5 by axis. Of two sites it is on the one that is lowest at a charge of +1, by 0.06 eV in PBEsol. Its other charges were started only there, and on another site its levels may differ.", "Only the nearest neighbours are listed, so longer bonds may be left out.", "The remaining notes are on the crystal's structure and ground state.", "The gap in r²SCAN+rVV10 is typically 20 to 30% too narrow, by our tests."], "caution": "Some of these results are doubtful; see the notes after them.", "structure": {"cell": {"a": 4.64, "b": 6.57, "c": 23.216}, "sites": [["Ba", "2a", 0, 0, 0], ["Ba", "4i", 0, 0, 0.2007], ["Ba", "4i", 0, 0, 0.4036], ["Se", "4j", 0.5, 0, 0.0996], ["Se", "4j", 0.5, 0, 0.3016], ["S", "2d", 0.5, 0, 0.5]], "relaxed_in": "r²SCAN+rVV10", "starting_structure": "a calculated one from the Alexandria database"}, "values": {"host_band_gap_eV": 2.84, "stable_charges": [1, 0], "transition_levels": [{"charges": "+1/0", "above_valence_band_eV": 2.8, "below_conduction_band_eV": 0.04, "kind": "shallow donor"}]}, "ground_state": {"method": "r²SCAN+rVV10", "program": "our DFT code", "energy_above_hull_meV_per_atom": 4, "magnetic_order": "none"}, "notes_on_the_results": {"notes": ["VASP then ran HSE06 on two of the defect's structures and on the perfect cell, with the atoms held. Those are the states that were stable in r²SCAN or might become so, and the hybrid hasn't tested any other charge. The valence-band top is the perfect cell's highest level, moved by r²SCAN's step from its k-point to the true top, and the gap of 2.8 eV is HSE06's by our DFT code.", "As the Fermi level rises through the gap, the defect's charge goes from +1 to 0. (+1/0) is shallow: no deeper state of its electron was found, and a hydrogen-like model with a calculated band mass of 0.4 free-electron masses binds it by roughly 0.036 eV. No negative state was found to be stable in the gap.", "Counting from the valence-band top, the study from r²SCAN+rVV10's energies, in the same gap, has (+1/0) shallow, about 0.036 eV from the conduction-band bottom by a hydrogen-like model.", "At a charge of +1, it has 6 Ba at 3.40 to 3.44 Å, where Se had 6 Ba at 3.29 to 3.31 Å.", "In HSE06 some of the charge is in a band at a charge of 0, so that state is left out.", "At a charge of −1 the extra electrons spread widely from each of the search's usual starting structures that settled in PBEsol, whose conduction band lies too low. So four distorted starting structures were relaxed again at a k-point where that band lies 0.53 eV higher. None gave a settled structure with those electrons localised in the gap. A DX centre isn't ruled out.", "These further numbers aren't settled. A state at a charge of 0 isn't counted, since some of the charge is in a band. If it is counted, then by HSE06's own states, at +1 and 0, (+1/0) lies 0.03 eV inside the conduction band. The energy of so spread an electron depends on the cell. At its one k-point, the perfect crystal's lowest empty level lies 0.24 eV above the conduction-band bottom, and the electron gains up to 0.07 eV by exchange with itself.", "A shallow level's depth isn't the hybrid's own, since the model takes its mass and permittivity from the study in r²SCAN. HSE06 often makes so wide a gap too narrow, by a few tenths of an eV or, in the widest, by over 2 eV, so levels may lie further from one edge or both than is given, and one just inside the true gap may be missed."], "on_the_method": {"known_error": "Twenty donors' levels were 0.13 eV from measured ones on average, but the eight deeper than 0.1 eV were 0.3 off and the worst 1.2."}}, "run_times": {"this_property": ["Our DFT code, r²SCAN single point, 2 runs (10 atoms): 9 s (25 k-points) and 16 s (120 k-points) on 4 vCPUs (AMD EPYC).", "Our DFT code, r²SCAN single point with band energies, 2 runs (10 atoms, 25 k-points): 10 s (bands at 13 k-points) and 20 s (bands at 59 k-points) on 4 vCPUs (AMD EPYC).", "Our DFT code, HSE06 single point with band energies (10 atoms, 25 k-points, bands at 4 k-points): 1.9 min on 16 vCPUs (Intel Xeon).", "Our DFT code, r²SCAN single point with band energies (10 atoms, 64 k-points, bands at 4 k-points): 31 s on 4 vCPUs (Intel Xeon).", "Our DFT code, r²SCAN DFPT Γ-point phonons, permittivity and Born charges with their ground state (10 atoms, 40 k-points, further k-points of its own for the field's response): 61 s on 16 vCPUs (Intel Xeon).", "pydefect, finite-size charge corrections, 11 runs: 2 to 3 s each on 4 vCPUs, summing to 23 s.", "Its runs, timed or not, include those on the perfect crystal, and the semilocal search for the defect's structures."]}}